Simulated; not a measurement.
{"formula": "YAuGa", "space_group": "P-6m2", "property": "plasma frequency and Fermi velocity", "method": {"name": "r²SCAN", "program": "The DFT code and BoltzTraP2 26.3.1", "known_error": "In our tests on 28 metals, its plasma frequencies missed the measured ones by 13% in the median and were mostly too high, most of all in the magnets Fe and FeSn, at 1.7 and 2.6 times the measured."}, "notes": ["BoltzTraP2 interpolated the bands from 336 irreducible k-points. The sums over the Fermi surface are at 300 K, without spin–orbit coupling. The plasma frequency is Drude's, unscreened. All electrons are taken to have one mean free path λ, which isn't calculated. Correlations that make electrons heavier are left out."], "caution": "The crystal's structure or ground state is in some doubt; see the notes after the results.", "values": {"plasma_frequency_eV": 3.9, "rms_fermi_velocity_1e5_m_per_s": 6.4, "resistivity_times_mean_free_path_1e-16_ohm_m2": 22.3, "lowest_plasma_frequency_eV": 3.74, "highest_plasma_frequency_eV": 4.2, "resistivity_times_mean_free_path_along_best_axis_1e-16_ohm_m2": 16.6, "resistivity_times_mean_free_path_along_worst_axis_1e-16_ohm_m2": 26.9}, "structure": {"cell": {"a": 4.497, "c": 7.106}, "sites": [["Y", "1a", 0, 0, 0], ["Y", "1b", 0, 0, 0.5], ["Au", "2h", "1/3", "2/3", 0.2399], ["Ga", "2i", "2/3", "1/3", 0.2817]], "relaxed_in": "r²SCAN", "starting_structure": "a calculated one from the Alexandria database"}, "ground_state": {"method": "r²SCAN", "program": "dft", "energy_above_hull_meV_per_atom": 15, "magnetic_order": "none"}, "notes_on_the_results": {"notes": ["The plasma frequency is 3.74 eV in the ab plane and 4.20 along c, with a root mean square of 3.90. On their own k-mesh, these sums have 0.29 states per eV and atom at the Fermi level.", "The resistivity times λ is 26.9 × 10⁻¹⁶ Ω m² in the ab plane and 16.6 along c, with a harmonic mean of 22.3.", "The remaining notes are on the crystal's structure and ground state.", "The crystal lies 15 meV per atom above another structure of this formula, one built by analogy with a form of CeAgGa, in space group Imm2."]}, "run_times": {"this_property": ["r²SCAN single point with band energies, 2 runs (6 atoms, 486 k-points): 23 s (bands at 64 k-points) and 34 s (bands at 162 k-points) on 4 vCPUs (Intel Xeon).", "r²SCAN single point with band energies, 3 runs (6 atoms, 486 k-points): from 12 s (bands at 336 k-points) to 17 s (bands at 320 k-points) on 16 vCPUs (Intel Xeon), summing to 42 s.", "BoltzTraP2, band interpolation and Boltzmann transport, 3 runs (6 atoms, 5 bands): from 9 s (64 irreducible k-points) to 17 s (336 irreducible k-points) on 4 vCPUs (AMD EPYC), summing to 39 s.", "Together these used 18 vCPU-minutes."]}}